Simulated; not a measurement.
{"material": "amorphous Si₅₁C₂₁N₁₅H₁₃ at 2.253 g/cm³", "nominal_atomic_percent": {"C": 21.0, "H": 13.0, "N": 15.0, "Si": 51.0}, "how_its_cells_were_made": "Learned potentials (NEPs) cooled 6 melts of about 110 atoms (starting temperature 3300 to 3700 K) at 7.7 to 31 K/ps, at the stated density. Of several coolings of each, the amorphous one of lowest energy was annealed by the learned potential PET-MAD. The amorphous ones were 6 from the NEP fitted to PBEsol. VASP, in r²SCAN+rVV10 without spin, then relaxed each glass's atoms at 0 K. Springs hindered gas molecules from forming while it was hot. The density is an input. So fast a quench leaves far more dangling bonds than a real film has, and the composition may really crystallise or unmix.", "cell": "Number 5 of 6. One cell's values scatter about the glass's.", "atoms_in_the_cell": {"C": 23, "H": 15, "N": 17, "Si": 57}, "structure": {"method": "A learned potential's quench, last relaxed in r²SCAN+rVV10 by our DFT code.", "cubic_cell_side_angstrom": 11.623, "positions_angstrom": {"C": [[9.2, 8.48, 6.7], [1.11, 4.99, 7.1], [6.69, 6.33, 6.63], [2.53, 2.29, 4.01], [9.72, 7.05, 4.28], [3.49, 6.77, 6.31], [0.24, 10.84, 11.52], [0.51, 8.19, 2.2], [0.41, 7.26, 6.06], [1.31, 11.25, 2.78], [10.95, 4.35, 4.71], [11.03, 9.76, 4.47], [9.88, 2.49, 7.41], [3.78, 7.52, 3.09], [10.36, 5.56, 1.65], [9.58, 5.62, 7.01], [8.2, 7.59, 9.14], [5.16, 5.18, 4.29], [2.48, 6.99, 9.31], [2.01, 5.57, 3.82], [9.92, 11.59, 2.27], [11.03, 7.22, 9.12], [1.65, 6.12, 0.38]], "H": [[6.05, 11.43, 8.85], [3.6, 4.74, 8.24], [1.32, 10.92, 11.33], [6.28, 9.21, 10.45], [0.21, 1.57, 1.22], [5.85, 8.7, 1.68], [5.64, 0.24, 0.88], [5.42, 8.6, 6.11], [8.63, 0.94, 4.46], [3.97, 4.96, 10.65], [7.84, 9.93, 0.51], [3.65, 1.21, 11.48], [3.43, 9.61, 9.85], [4.08, 7.23, 11.49], [5.78, 4.58, 8.59]], "N": [[11.14, 1.31, 4.61], [3.84, 3.82, 2.23], [7.97, 4.82, 4.48], [9.2, 8.55, 2.3], [6.76, 7.4, 3.76], [2.3, 9.23, 4.78], [9.91, 11.09, 6.58], [1.31, 11.62, 5.78], [6.91, 10.66, 6.43], [9.31, 2.93, 2.94], [5.08, 7.92, 8.6], [4.18, 11.05, 6.07], [5.84, 6.05, 1.49], [2.52, 9.23, 7.37], [8.32, 9.78, 4.32], [9.97, 8.43, 11.39], [0.66, 3.77, 2.09]], "Si": [[5.42, 4.62, 2.48], [11.57, 0.14, 1.52], [3.39, 8.56, 8.82], [10.97, 0.35, 10.16], [9.65, 1.28, 3.43], [1.33, 0.89, 4.17], [6.61, 0.39, 7.59], [6.7, 5.99, 4.78], [6.45, 7.87, 9.82], [2.19, 3.9, 2.98], [10.7, 4.09, 2.86], [8.59, 1.4, 8.37], [11.02, 2.73, 5.84], [9.6, 7.01, 10.31], [6.0, 1.9, 4.28], [3.76, 9.32, 3.61], [7.01, 6.52, 0.22], [5.17, 3.75, 5.52], [10.07, 3.74, 10.4], [10.49, 7.2, 2.54], [4.81, 1.07, 6.23], [5.53, 7.46, 2.46], [2.89, 10.56, 1.88], [2.57, 10.48, 6.14], [5.18, 7.31, 7.0], [9.82, 11.06, 8.38], [4.23, 0.65, 1.12], [0.0, 8.96, 0.16], [9.61, 8.75, 8.52], [8.51, 10.08, 6.04], [7.65, 3.49, 3.37], [1.98, 6.92, 2.18], [6.62, 4.48, 7.35], [4.11, 2.16, 2.87], [9.65, 10.14, 3.23], [8.28, 8.13, 3.77], [11.21, 11.28, 5.52], [3.64, 6.21, 4.46], [11.31, 6.22, 7.53], [0.77, 5.5, 5.26], [9.03, 4.11, 8.05], [0.29, 4.8, 0.64], [11.32, 2.38, 8.88], [10.58, 8.21, 5.43], [3.14, 2.66, 5.84], [3.18, 6.19, 10.91], [2.1, 8.03, 6.16], [0.9, 7.38, 10.29], [8.96, 1.6, 10.76], [9.08, 5.32, 0.19], [1.26, 3.1, 7.18], [5.52, 10.12, 5.42], [0.9, 9.57, 3.46], [8.49, 8.61, 0.67], [8.32, 6.95, 7.34], [9.5, 5.4, 5.13], [2.66, 5.78, 7.78]]}}, "density": {"method": "It's an input.", "g_per_cm3": 2.25}, "pressure": {"method": "The static pressure at that density, in r²SCAN+rVV10 by our DFT code.", "known_error": "It was within 1.5 GPa of VASP's in 19 films. It depends on the quench, and isn't a prediction of a deposited film's stress.", "gpa": -4.1}, "thermal_conductivity": {"method": "Calculated by the harmonic theory of Allen and Feldman, in r²SCAN+rVV10 without spin, by our plane-wave PAW DFT code. That relaxed the cell's atoms again at its volume, to 0.003 eV/Å, and found its force constants by perturbation theory, at 500 eV and the k-point (¼, ¼, ¼). They were interpolated to 4×4×4 wavevectors, with the long-ranged forces of the Born charges. A mode's diffusivity sums its couplings to the others by the heat flux, and we gave that sum's delta function a Gaussian's standard deviation of 1.5 meV, which is four spacings of the lower half of the modes. The modes have Bose–Einstein statistics, and the structure is frozen at every temperature. Anharmonicity, the long free paths of sound waves, any electrons' heat and a film's interfaces are left out.", "known_error": "It failed its check, and can read far too low. For 17 films of silicon nitride, silicon and carbon at room temperature, it gave a median 0.7 of the measured value, and 0.4 to 1.0 for eight in ten. It told them apart no better than one constant does. Hydrogenated silicon came out at a third of the measured value, and a bulk diamond-like carbon at under a tenth. Three carbon films read 0.8 to 1.5 at room temperature, and 0.4 to 0.9 at 100 K.", "cautions": ["Some of these results are doubtful; see the notes after them."], "at_300_k_w_per_m_k": 0.783, "along_x_y_and_z_at_300_k_w_per_m_k": [0.938, 0.745, 0.666], "by_temperature_w_per_m_k": {"100 K": 0.339, "150 K": 0.514, "200 K": 0.636, "250 K": 0.722, "300 K": 0.783, "400 K": 0.861, "500 K": 0.905, "600 K": 0.932}, "notes_on_the_results": {"cautions": ["In this cell, halving or doubling the Gaussian changes the value at 100 K by 11%."]}}, "dielectric_response": {"method": "Perturbation theory in r²SCAN+rVV10 by our DFT code, on a shifted 2×2×2 mesh, with the ions' part from the harmonic modes at Γ. One soft mode can dominate that part in a cell.", "known_error": "These weren't checked against measurements, and defect levels in a quenched cell's gap can inflate them. In 16 cells the electronic constant was a median 7% above that of a method in VASP, and the static one 11%.", "electronic_dielectric_constant": 7.41, "static_dielectric_constant": 11.2, "mean_born_charges_e": {"C": -2.57, "H": -0.51, "N": -2.88, "Si": 2.03}}, "run_times": ["r²SCAN+rVV10 relaxation, perturbation theory with a field and Allen–Feldman sums in our DFT code (112 atoms): 834 s on 16 vCPUs (AMD EPYC)."]}